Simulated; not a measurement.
{"formula": "BaY2CuO5", "space_group": "Pnma", "property": "magnetic ground state among collinear orders", "method": {"name": "r²SCAN+U (U = 3 eV on Cu)", "program": "dft", "known_error": "It can choose the wrong order, or give one to a crystal that really has none, and on three antiferromagnets of divalent Cu in our tests, r²SCAN with a U made the strongest coupling 1.3 to 1.9 times the measured one. Its competing phases and elements may have used one too. Put on one zero, their energies agreed within 0.13 meV per atom in nine of ten, but about one magnetic run in fifty ended in another state."}, "notes": ["The moments are spins alone, and a site's is that within a sphere whose radius is about 0.4 of its atom's shortest bond.", "A label such as O2 counts that element's sites, in the structure's order.", "In our tests on ten oxides and oxychlorides of divalent Cu, the gap in r²SCAN with a U missed measured ones by 0.4 eV on average, and was from 1.0 too narrow to 0.4 too wide."], "caution": "Some of these results are doubtful; see the notes after them.", "structure": {"cell": {"a": 12.169, "b": 5.665, "c": 7.154}, "sites": [["Ba", "4c", 0.0952, 0.25, 0.0694], ["Y", "4c", 0.212, 0.25, 0.6155], ["Y", "4c", 0.426, 0.25, 0.8962], ["Cu", "4c", 0.34, 0.25, 0.2856], ["O", "4c", 0.4, 0.25, 0.5815], ["O", "8d", 0.0677, 0.507, 0.6644], ["O", "8d", 0.2279, 0.0046, 0.3557]], "relaxed_in": "r²SCAN+U (U = 3 eV on Cu)", "starting_structure": "a measured one from the Crystallography Open Database"}, "values": {"magnetic_order": "antiferromagnetic", "kind_of_order_is_decided_in_this_method": true, "net_moment_μB_per_formula_unit": 0.0, "site_moments_μB": {"Cu": [0.65, -0.65], "O2": [0.08, -0.08], "O3": [0.08, -0.08]}, "list_of_orders": [{"order": "the ground state's order (spins opposed in half of the Cu–Cu pairs at 5.06 Å, all at 5.66 Å, half at 5.71 Å, none at 6.11 Å and all at 7.15 Å)", "energy_meV_per_magnetic_atom": -6.2}, {"order": "spins opposed in half of the Cu–Cu pairs at 5.06 Å, all at 5.66 Å, half at 5.71 Å, none at 6.11 Å and none at 7.15 Å", "energy_meV_per_magnetic_atom": -6.2}, {"order": "spins opposed in none of the Cu–Cu pairs at 5.06 Å, none at 5.66 Å, all at 5.71 Å, all at 6.11 Å and none at 7.15 Å", "energy_meV_per_magnetic_atom": -5.2}, {"order": "spins opposed in all of the Cu–Cu pairs at 5.06 Å, none at 5.66 Å, none at 5.71 Å, all at 6.11 Å and none at 7.15 Å", "energy_meV_per_magnetic_atom": -4.2}, {"order": "parallel spins", "energy_meV_per_magnetic_atom": 0}]}, "ground_state": {"method": "r²SCAN+U", "program": "dft", "energy_above_hull_meV_per_atom": 0}, "notes_on_the_results": {"notes": ["By their coarse meshes of k-points, the list's energies can be several meV off.", "Spins are opposed in half of the Cu–Cu pairs at 5.06 Å and in all at 5.66 Å. The spins form alternating (011) layers, 4.4 Å apart.", "This is the lowest state found from 14 collinear starts. The list's distances and energies, per Cu, are from rougher runs with fewer k-points, on the structure relaxed from parallel spins. With the full k-points, and relaxed only where that promised a gain, this state lies 6.3 meV per Cu below parallel spins. Relaxing this order promised next to no gain, so its structure is the one to which the parallel start relaxed. The list leaves out further states, from −3.9 up.", "The electrons with a U may settle in several states, and this is the lowest that a search found in this cell."]}}